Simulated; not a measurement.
{"formula": "Cs2C2O4", "space_group": "P2_1/c", "property": "large polarons", "method": {"name": "r²SCAN, by Fröhlich's model and Feynman's solution of it, from the band masses, the Born charges and the vibrations at Γ", "program": "dft", "known_error": "In our tests on six simple semiconductors and halides, the electrons' coupling lay within 20% of the value that follows from measurements in five (listed by Devreese, arXiv:cond-mat/0004497) and was half of it in CuCl (whose measured phonon we took from memory), and holes, edges of d or f bands and compounds of Pb, Bi or Po weren't tested."}, "notes": ["Masses are in electron masses, at the polar phonons' energy from each band edge, and α is the Fröhlich coupling. The model leaves out short-range forces, which can trap a carrier whatever its α.", "Here k is in the reciprocal vectors of the cell that is given.", "The remaining notes are on the crystal's structure and ground state.", "The gap in r²SCAN is typically 20 to 30% too narrow, by our tests."], "caution": "The crystal's structure or ground state is in some doubt; see the notes after the results.", "values": {"electron_frohlich_coupling": 10.8, "electron_polaron_binding_meV": null, "electron_polaron_mass_m_e": null, "hole_frohlich_coupling": null, "hole_polaron_binding_meV": null, "hole_polaron_mass_m_e": null, "mean_longitudinal_polar_phonon_meV": 25}, "structure": {"cell": {"a": 6.587, "b": 10.968, "c": 8.641, "beta": 97.28}, "sites": [["Cs", "4e", 0.2144, 0.2018, 0.0177], ["Cs", "4e", 0.2693, 0.5894, 0.1663], ["C", "4e", 0.1894, 0.5563, 0.7754], ["C", "4e", 0.3343, 0.6085, 0.6671], ["O", "4e", 0.046, 0.625, 0.8052], ["O", "4e", 0.2262, 0.0494, 0.3297], ["O", "4e", 0.2768, 0.6072, 0.5227], ["O", "4e", 0.5002, 0.152, 0.7657]], "relaxed_in": "r²SCAN", "starting_structure": "a measured one from the Crystallography Open Database"}, "ground_state": {"method": "r²SCAN", "program": "dft", "energy_above_hull_meV_per_atom": 19, "magnetic_order": "none"}, "notes_on_the_results": {"notes": ["ε∞ is 2.45 and ε₀ is 6.44, and 1/ε∞ − 1/ε₀, as a mean over directions, is 0.252. The longitudinal polar modes that screen most lie between 17 and 93 meV. One mean stands for them only roughly.", "Electrons, at Γ: the conductivity mass is 2.6, and α uses ⟨√m⟩² = 3.0. Summed over the polar modes, α is 10.81, and with a mean phonon of 25 meV the length √(ħ/2mω) is 7.1 Å. The polaron is bound by 385 meV, and its mass is 960. With the band's anisotropy, the coupling is taken to add to the polaron's mass as α = 12.66 would in a round band. By direction and band, the masses run from about 1.6 to 9.0 or more, so one mass stands for them only roughly. The polaron's binding and mass count as no value, since so strongly coupled a carrier may well trap itself and hop, which a large polaron's model doesn't describe.", "Holes, at a point near k = (0.49, 0, −0.32): the conductivity mass is 2.6, and α uses ⟨√m⟩² = 19. Summed over the polar modes, α is 27.45, and with a mean phonon of 25 meV the length √(ħ/2mω) is 2.8 Å. The polaron is bound by 2080 meV, and its mass is 3600. With the band's anisotropy, the coupling is taken to add to the polaron's mass as α = 16.94 would in a round band. By direction and band, the masses run from about 7.7 to 54 or more, so one mass stands for them only roughly. The polaron's binding and mass are unsure, since so strongly coupled a carrier may well trap itself and hop, which a large polaron's model doesn't describe. None of these numbers for the holes counts as a value, since in some directions their band turns back short of the energy at which its mass is fitted, which can make the conductivity mass several times too light, and since in r²SCAN another valley at a point near k = (0.23, 0.33, 0.45), or a flat stretch of the band, lies within 0.05 eV of their edge, and the model leaves that out.", "The remaining notes are on the crystal's structure and ground state.", "Only estimates put some other structures of this formula higher, so one may still be lower. They rest partly on a stored DFT result in the DFT code's r²SCAN+rVV10, shifted by a fit to the scale of the DFT code's r²SCAN, and partly on a structure that a learned potential relaxed, and DFT didn't."]}, "run_times": {"this_property": ["r²SCAN DFPT Γ-point phonons, permittivity and Born charges with their ground state (32 atoms, 20 k-points, further k-points of its own for the field's response): 81 s on 16 vCPUs (AMD EPYC).", "r²SCAN single point with band energies, 4 runs (32 atoms, 20 k-points): from 7 s (bands at 15 k-points) to 20 s (bands at 197 k-points) on 16 vCPUs, summing to 62 s.", "r²SCAN single point with band energies (32 atoms, 20 k-points, bands at 1 k-point): 9 s on 4 vCPUs (AMD EPYC).", "Together these used 39 vCPU-minutes."]}}